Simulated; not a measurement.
{"series": "the reactions of one bond (at In22–O77, one of the stack's own In–O bonds) in a stack of amorphous Al₂O₃ on amorphous InGaZnO₄, by the reagent", "what_changes": "the reagent", "about": "These values are gathered from the members' own records, and the series may have further members that aren't given here. A pair of members is compared in the methods that have both. The methods disagree on it if two put it in opposite orders, each by more than any stated margin, and it's otherwise too close to tell if one is within that margin. Signs are counted likewise. A percentage is null where the mean size is within the margin. Agreement between methods doesn't show that they're right.", "quantities": [{"quantity": "the barrier from the start, in eV", "methods_and_checks": ["Plane-wave PAW DFT, with waves that fade out about a cutoff of 510 eV and end at 561, the one k-point (¼, ¼, ¼) and 0.01 eV of Gaussian smearing. A learned potential proposed each route, and r²SCAN and HSE06 each relaxed its ends and its elastic band, unless a member's note says otherwise. The other hybrids are single points on HSE06's path, and the other functionals on r²SCAN's. Each member has its own lowest route, so the partner atoms can differ, as well as what the series changes. A route has a start and an end. Each is this route's own local minimum, with the reactants or the products side by side, and their lowest form can lie well under it. Against 10 measured activation energies of H₂'s reaction with dangling bonds and of the H's loss, with zero-point terms, HSE06 was 0.35 eV off on average (16% of their size). That missed our marks, but beat predicting no change between like cases. The others' mean misses were: HISS 0.36 eV (17%), r²SCAN 0.39 eV (18%). At the Si and Ge of a channel, its barriers counted from H₂ in the gas were on average 0.33 eV too low (21%), and its energies to free an H atom 0.48 eV too high (18%). Some of the measured barriers count from H₂ dissolved in the oxide, which could move that first error by 0.1 eV (6%) either way. Those are all in Si, SiGe, SiC or SiO₂, and no other material's, passivant's or step's energy was checked."], "members": [{"member": "HF", "note": "The step is In–O + HF → In–F + H–O. In HSE06 and r²SCAN the start reacted as it relaxed, so it was relaxed again with In22–F271 and O77–H272 held apart, at about a learned potential's distance. It is no minimum, and energies that count from it depend on that distance. In HSE06 and r²SCAN the start lies under 0.03 eV below the top, and so is hardly a minimum. In HSE06 the top still has the end's bonds unstretched. They change between other images, where a top of their own wasn't climbed, and could be higher. In HSE06 the path passes a well of at least 0.32 eV, so it is more than one step, and only one of its tops was climbed. In HSE06 the path dips at least 0.32 eV under its start on that side of the top, so the barrier from that dip is higher. In r²SCAN the path passes a well of at least 0.31 eV, so it is more than one step, and only one of its tops was climbed. In r²SCAN the path dips at least 0.31 eV under its start on that side of the top, so the barrier from that dip is higher. The two paths differ in whether In22–O77, Zn46–O92 and In24–O110 change, so some of the functionals' spread may come from that.", "HSE06": 0.02, "HISS": 0.0, "r²SCAN": 0.0, "r²SCAN+rVV10": 0.01, "RPBE": 0.15}, {"member": "H₂", "note": "The step is In–O + H₂ → In–H + H–O. In HSE06 and r²SCAN an atom over 5 Å away moves by over 0.4 Å between the ends, so the energies may include a change in the stack itself. In r²SCAN another route's end, with the products placed otherwise, lies 0.25 eV under this one's, so the barrier from there is that much higher. The two paths differ in whether In38–O138 and In37–O72 change, so some of the functionals' spread may come from that.", "HSE06": 0.95, "HISS": 1.05, "r²SCAN": 1.01, "r²SCAN+rVV10": 1.0, "RPBE": 1.01}, {"member": "H₂O", "note": "The step is In–O + H₂O → In–OH + H–O. In HSE06 and r²SCAN an atom over 5 Å away moves by over 0.4 Å between the ends, so the energies may include a change in the stack itself. In r²SCAN another route's end, with the products placed otherwise, lies 0.35 eV under this one's, so the barrier from there is that much higher. The two paths differ in whether O82–Al149, In22–O65 and O82–Al176 change, so some of the functionals' spread may come from that.", "HSE06": 0.51, "HISS": 0.5, "r²SCAN": 0.56, "r²SCAN+rVV10": 0.57, "RPBE": 0.61}, {"member": "NH₃", "note": "The step is In–O + NH₃ → In–NH₂ + H–O. The two paths differ in whether O82–Al149, O82–Al176 and Zn48–O67 change, so some of the functionals' spread may come from that.", "HSE06": 0.97, "HISS": 0.99, "r²SCAN": 0.98, "r²SCAN+rVV10": 0.97, "RPBE": 1.02}], "agreement": {"margin": 0.05, "all methods": {"on_each_member's_sign": {"agree": 3, "disagree": 0, "too_close_to_tell": 1}, "on_each_pair's_order": {"agree": 5, "disagree": 0, "too_close_to_tell": 1}}, "HISS against HSE06": {"on_each_member's_sign": {"agree": 3, "disagree": 0, "too_close_to_tell": 1}, "on_each_pair's_order": {"agree": 5, "disagree": 0, "too_close_to_tell": 1}, "mean_difference": 0.0225, "mean_absolute_difference_as_percent_of_the_mean_size": 6.1, "mean_absolute_difference_in_changes_between_members_as_percent_of_their_mean_size": 11.9}, "r²SCAN against HSE06": {"on_each_member's_sign": {"agree": 3, "disagree": 0, "too_close_to_tell": 1}, "on_each_pair's_order": {"agree": 5, "disagree": 0, "too_close_to_tell": 1}, "mean_difference": 0.025, "mean_absolute_difference_as_percent_of_the_mean_size": 5.7, "mean_absolute_difference_in_changes_between_members_as_percent_of_their_mean_size": 8.5}, "r²SCAN+rVV10 against HSE06": {"on_each_member's_sign": {"agree": 3, "disagree": 0, "too_close_to_tell": 1}, "on_each_pair's_order": {"agree": 5, "disagree": 0, "too_close_to_tell": 1}, "mean_difference": 0.025, "mean_absolute_difference_as_percent_of_the_mean_size": 4.9, "mean_absolute_difference_in_changes_between_members_as_percent_of_their_mean_size": 7.9}, "RPBE against HSE06": {"on_each_member's_sign": {"agree": 3, "disagree": 0, "too_close_to_tell": 1}, "on_each_pair's_order": {"agree": 5, "disagree": 0, "too_close_to_tell": 1}, "mean_difference": 0.085, "mean_absolute_difference_as_percent_of_the_mean_size": 13.9, "mean_absolute_difference_in_changes_between_members_as_percent_of_their_mean_size": 8.5}}}, {"quantity": "the reverse barrier, in eV", "methods_and_checks": ["Plane-wave PAW DFT, with waves that fade out about a cutoff of 510 eV and end at 561, the one k-point (¼, ¼, ¼) and 0.01 eV of Gaussian smearing. A learned potential proposed each route, and r²SCAN and HSE06 each relaxed its ends and its elastic band, unless a member's note says otherwise. The other hybrids are single points on HSE06's path, and the other functionals on r²SCAN's. Each member has its own lowest route, so the partner atoms can differ, as well as what the series changes. A route has a start and an end. Each is this route's own local minimum, with the reactants or the products side by side, and their lowest form can lie well under it. Against 10 measured activation energies of H₂'s reaction with dangling bonds and of the H's loss, with zero-point terms, HSE06 was 0.35 eV off on average (16% of their size). That missed our marks, but beat predicting no change between like cases. The others' mean misses were: HISS 0.36 eV (17%), r²SCAN 0.39 eV (18%). At the Si and Ge of a channel, its barriers counted from H₂ in the gas were on average 0.33 eV too low (21%), and its energies to free an H atom 0.48 eV too high (18%). Some of the measured barriers count from H₂ dissolved in the oxide, which could move that first error by 0.1 eV (6%) either way. Those are all in Si, SiGe, SiC or SiO₂, and no other material's, passivant's or step's energy was checked."], "members": [{"member": "HF", "note": "The step is In–O + HF → In–F + H–O. In HSE06 and r²SCAN the start reacted as it relaxed, so it was relaxed again with In22–F271 and O77–H272 held apart, at about a learned potential's distance. It is no minimum, and energies that count from it depend on that distance. In HSE06 and r²SCAN the start lies under 0.03 eV below the top, and so is hardly a minimum. In HSE06 the top still has the end's bonds unstretched. They change between other images, where a top of their own wasn't climbed, and could be higher. In HSE06 the path passes a well of at least 0.32 eV, so it is more than one step, and only one of its tops was climbed. In HSE06 the path dips at least 0.32 eV under its start on that side of the top, so the barrier from that dip is higher. In r²SCAN the path passes a well of at least 0.31 eV, so it is more than one step, and only one of its tops was climbed. In r²SCAN the path dips at least 0.31 eV under its start on that side of the top, so the barrier from that dip is higher. The two paths differ in whether In22–O77, Zn46–O92 and In24–O110 change, so some of the functionals' spread may come from that.", "HSE06": 0.75, "HISS": 0.84, "r²SCAN": 0.74, "r²SCAN+rVV10": 0.75, "RPBE": 0.81}, {"member": "H₂", "note": "The step is In–O + H₂ → In–H + H–O. In HSE06 and r²SCAN an atom over 5 Å away moves by over 0.4 Å between the ends, so the energies may include a change in the stack itself. In r²SCAN another route's end, with the products placed otherwise, lies 0.25 eV under this one's, so the barrier from there is that much higher. The two paths differ in whether In38–O138 and In37–O72 change, so some of the functionals' spread may come from that.", "HSE06": 0.29, "HISS": 0.34, "r²SCAN": 0.21, "r²SCAN+rVV10": 0.19, "RPBE": 0.11}, {"member": "H₂O", "note": "The step is In–O + H₂O → In–OH + H–O. In HSE06 and r²SCAN an atom over 5 Å away moves by over 0.4 Å between the ends, so the energies may include a change in the stack itself. In r²SCAN another route's end, with the products placed otherwise, lies 0.35 eV under this one's, so the barrier from there is that much higher. The two paths differ in whether O82–Al149, In22–O65 and O82–Al176 change, so some of the functionals' spread may come from that.", "HSE06": 0.05, "HISS": 0.09, "r²SCAN": 0.03, "r²SCAN+rVV10": 0.03, "RPBE": 0.0}, {"member": "NH₃", "note": "The step is In–O + NH₃ → In–NH₂ + H–O. The two paths differ in whether O82–Al149, O82–Al176 and Zn48–O67 change, so some of the functionals' spread may come from that.", "HSE06": 0.51, "HISS": 0.51, "r²SCAN": 0.49, "r²SCAN+rVV10": 0.49, "RPBE": 0.55}], "agreement": {"margin": 0.05, "all methods": {"on_each_member's_sign": {"agree": 3, "disagree": 0, "too_close_to_tell": 1}, "on_each_pair's_order": {"agree": 6, "disagree": 0}}, "HISS against HSE06": {"on_each_member's_sign": {"agree": 3, "disagree": 0, "too_close_to_tell": 1}, "on_each_pair's_order": {"agree": 6, "disagree": 0}, "mean_difference": 0.045, "mean_absolute_difference_as_percent_of_the_mean_size": 11.2, "mean_absolute_difference_in_changes_between_members_as_percent_of_their_mean_size": 12.1}, "r²SCAN against HSE06": {"on_each_member's_sign": {"agree": 3, "disagree": 0, "too_close_to_tell": 1}, "on_each_pair's_order": {"agree": 6, "disagree": 0}, "mean_difference": -0.0325, "mean_absolute_difference_as_percent_of_the_mean_size": 8.1, "mean_absolute_difference_in_changes_between_members_as_percent_of_their_mean_size": 9.1}, "r²SCAN+rVV10 against HSE06": {"on_each_member's_sign": {"agree": 3, "disagree": 0, "too_close_to_tell": 1}, "on_each_pair's_order": {"agree": 6, "disagree": 0}, "mean_difference": -0.035, "mean_absolute_difference_as_percent_of_the_mean_size": 8.8, "mean_absolute_difference_in_changes_between_members_as_percent_of_their_mean_size": 12.9}, "RPBE against HSE06": {"on_each_member's_sign": {"agree": 3, "disagree": 0, "too_close_to_tell": 1}, "on_each_pair's_order": {"agree": 6, "disagree": 0}, "mean_difference": -0.0325, "mean_absolute_difference_as_percent_of_the_mean_size": 20.6, "mean_absolute_difference_in_changes_between_members_as_percent_of_their_mean_size": 34.9}}}, {"quantity": "the reaction energy, in eV", "methods_and_checks": ["Plane-wave PAW DFT, with waves that fade out about a cutoff of 510 eV and end at 561, the one k-point (¼, ¼, ¼) and 0.01 eV of Gaussian smearing. A learned potential proposed each route, and r²SCAN and HSE06 each relaxed its ends and its elastic band, unless a member's note says otherwise. The other hybrids are single points on HSE06's path, and the other functionals on r²SCAN's. Each member has its own lowest route, so the partner atoms can differ, as well as what the series changes. A route has a start and an end. Each is this route's own local minimum, with the reactants or the products side by side, and their lowest form can lie well under it. Against 10 measured activation energies of H₂'s reaction with dangling bonds and of the H's loss, with zero-point terms, HSE06 was 0.35 eV off on average (16% of their size). That missed our marks, but beat predicting no change between like cases. The others' mean misses were: HISS 0.36 eV (17%), r²SCAN 0.39 eV (18%). At the Si and Ge of a channel, its barriers counted from H₂ in the gas were on average 0.33 eV too low (21%), and its energies to free an H atom 0.48 eV too high (18%). Some of the measured barriers count from H₂ dissolved in the oxide, which could move that first error by 0.1 eV (6%) either way. Those are all in Si, SiGe, SiC or SiO₂, and no other material's, passivant's or step's energy was checked."], "members": [{"member": "HF", "note": "The step is In–O + HF → In–F + H–O. In HSE06 and r²SCAN the start reacted as it relaxed, so it was relaxed again with In22–F271 and O77–H272 held apart, at about a learned potential's distance. It is no minimum, and energies that count from it depend on that distance. In HSE06 and r²SCAN the start lies under 0.03 eV below the top, and so is hardly a minimum. In HSE06 the top still has the end's bonds unstretched. They change between other images, where a top of their own wasn't climbed, and could be higher. In HSE06 the path passes a well of at least 0.32 eV, so it is more than one step, and only one of its tops was climbed. In HSE06 the path dips at least 0.32 eV under its start on that side of the top, so the barrier from that dip is higher. In r²SCAN the path passes a well of at least 0.31 eV, so it is more than one step, and only one of its tops was climbed. In r²SCAN the path dips at least 0.31 eV under its start on that side of the top, so the barrier from that dip is higher. The two paths differ in whether In22–O77, Zn46–O92 and In24–O110 change, so some of the functionals' spread may come from that.", "HSE06": -0.73, "HISS": -0.84, "r²SCAN": -0.74, "r²SCAN+rVV10": -0.75, "RPBE": -0.66}, {"member": "H₂", "note": "The step is In–O + H₂ → In–H + H–O. In HSE06 and r²SCAN an atom over 5 Å away moves by over 0.4 Å between the ends, so the energies may include a change in the stack itself. In r²SCAN another route's end, with the products placed otherwise, lies 0.25 eV under this one's, so the barrier from there is that much higher. The two paths differ in whether In38–O138 and In37–O72 change, so some of the functionals' spread may come from that.", "HSE06": 0.66, "HISS": 0.71, "r²SCAN": 0.8, "r²SCAN+rVV10": 0.81, "RPBE": 0.9}, {"member": "H₂O", "note": "The step is In–O + H₂O → In–OH + H–O. In HSE06 and r²SCAN an atom over 5 Å away moves by over 0.4 Å between the ends, so the energies may include a change in the stack itself. In r²SCAN another route's end, with the products placed otherwise, lies 0.35 eV under this one's, so the barrier from there is that much higher. The two paths differ in whether O82–Al149, In22–O65 and O82–Al176 change, so some of the functionals' spread may come from that.", "HSE06": 0.46, "HISS": 0.41, "r²SCAN": 0.53, "r²SCAN+rVV10": 0.54, "RPBE": 0.61}, {"member": "NH₃", "note": "The step is In–O + NH₃ → In–NH₂ + H–O. The two paths differ in whether O82–Al149, O82–Al176 and Zn48–O67 change, so some of the functionals' spread may come from that.", "HSE06": 0.45, "HISS": 0.49, "r²SCAN": 0.49, "r²SCAN+rVV10": 0.48, "RPBE": 0.47}], "agreement": {"margin": 0.05, "all methods": {"on_each_member's_sign": {"agree": 4, "disagree": 0}, "on_each_pair's_order": {"agree": 5, "disagree": 1}}, "HISS against HSE06": {"on_each_member's_sign": {"agree": 4, "disagree": 0}, "on_each_pair's_order": {"agree": 5, "disagree": 0, "too_close_to_tell": 1}, "mean_difference": -0.0175, "mean_absolute_difference_as_percent_of_the_mean_size": 10.9, "mean_absolute_difference_in_changes_between_members_as_percent_of_their_mean_size": 13.6}, "r²SCAN against HSE06": {"on_each_member's_sign": {"agree": 4, "disagree": 0}, "on_each_pair's_order": {"agree": 5, "disagree": 0, "too_close_to_tell": 1}, "mean_difference": 0.06, "mean_absolute_difference_as_percent_of_the_mean_size": 11.3, "mean_absolute_difference_in_changes_between_members_as_percent_of_their_mean_size": 11.5}, "r²SCAN+rVV10 against HSE06": {"on_each_member's_sign": {"agree": 4, "disagree": 0}, "on_each_pair's_order": {"agree": 5, "disagree": 0, "too_close_to_tell": 1}, "mean_difference": 0.06, "mean_absolute_difference_as_percent_of_the_mean_size": 12.2, "mean_absolute_difference_in_changes_between_members_as_percent_of_their_mean_size": 13.4}, "RPBE against HSE06": {"on_each_member's_sign": {"agree": 4, "disagree": 0}, "on_each_pair's_order": {"agree": 5, "disagree": 0, "too_close_to_tell": 1}, "mean_difference": 0.12, "mean_absolute_difference_as_percent_of_the_mean_size": 20.9, "mean_absolute_difference_in_changes_between_members_as_percent_of_their_mean_size": 17.7}}}, {"quantity": "the top's height over the separated reactants, with the site neutral, any molecule in the gas and any carrier at the band edge of amorphous InGaZnO₄, in eV", "methods_and_checks": ["Plane-wave PAW DFT, with waves that fade out about a cutoff of 510 eV and end at 561, the one k-point (¼, ¼, ¼) and 0.01 eV of Gaussian smearing. A learned potential proposed each route, and r²SCAN and HSE06 each relaxed its ends and its elastic band, unless a member's note says otherwise. The other hybrids are single points on HSE06's path, and the other functionals on r²SCAN's. Each member has its own lowest route, so the partner atoms can differ, as well as what the series changes. A route has a start and an end. Each is this route's own local minimum, with the reactants or the products side by side, and their lowest form can lie well under it. Against 10 measured activation energies of H₂'s reaction with dangling bonds and of the H's loss, with zero-point terms, HSE06 was 0.35 eV off on average (16% of their size). That missed our marks, but beat predicting no change between like cases. The others' mean misses were: HISS 0.36 eV (17%), r²SCAN 0.39 eV (18%). At the Si and Ge of a channel, its barriers counted from H₂ in the gas were on average 0.33 eV too low (21%), and its energies to free an H atom 0.48 eV too high (18%). Some of the measured barriers count from H₂ dissolved in the oxide, which could move that first error by 0.1 eV (6%) either way. Those are all in Si, SiGe, SiC or SiO₂, and no other material's, passivant's or step's energy was checked."], "members": [{"member": "HF", "note": "The step is In–O + HF → In–F + H–O. In HSE06 and r²SCAN the start reacted as it relaxed, so it was relaxed again with In22–F271 and O77–H272 held apart, at about a learned potential's distance. It is no minimum, and energies that count from it depend on that distance. In HSE06 and r²SCAN the start lies under 0.03 eV below the top, and so is hardly a minimum. In HSE06 the top still has the end's bonds unstretched. They change between other images, where a top of their own wasn't climbed, and could be higher. In HSE06 the path passes a well of at least 0.32 eV, so it is more than one step, and only one of its tops was climbed. In HSE06 the path dips at least 0.32 eV under its start on that side of the top, so the barrier from that dip is higher. In r²SCAN the path passes a well of at least 0.31 eV, so it is more than one step, and only one of its tops was climbed. In r²SCAN the path dips at least 0.31 eV under its start on that side of the top, so the barrier from that dip is higher. The two paths differ in whether In22–O77, Zn46–O92 and In24–O110 change, so some of the functionals' spread may come from that.", "HSE06": 0.21, "HISS": 0.13, "r²SCAN": -0.11, "r²SCAN+rVV10": -0.32, "RPBE": 0.78}, {"member": "H₂", "note": "The step is In–O + H₂ → In–H + H–O. In HSE06 and r²SCAN an atom over 5 Å away moves by over 0.4 Å between the ends, so the energies may include a change in the stack itself. In r²SCAN another route's end, with the products placed otherwise, lies 0.25 eV under this one's, so the barrier from there is that much higher. The two paths differ in whether In38–O138 and In37–O72 change, so some of the functionals' spread may come from that.", "HSE06": 1.32, "HISS": 1.36, "r²SCAN": 1.27, "r²SCAN+rVV10": 1.13, "RPBE": 1.68}, {"member": "H₂O", "note": "The step is In–O + H₂O → In–OH + H–O. In HSE06 and r²SCAN an atom over 5 Å away moves by over 0.4 Å between the ends, so the energies may include a change in the stack itself. In r²SCAN another route's end, with the products placed otherwise, lies 0.35 eV under this one's, so the barrier from there is that much higher. The two paths differ in whether O82–Al149, In22–O65 and O82–Al176 change, so some of the functionals' spread may come from that.", "HSE06": 0.46, "HISS": 0.37, "r²SCAN": 0.17, "r²SCAN+rVV10": -0.11, "RPBE": 1.16}, {"member": "NH₃", "note": "The step is In–O + NH₃ → In–NH₂ + H–O. The two paths differ in whether O82–Al149, O82–Al176 and Zn48–O67 change, so some of the functionals' spread may come from that.", "HSE06": 1.39, "HISS": 1.24, "r²SCAN": 1.11, "r²SCAN+rVV10": 0.77, "RPBE": 2.28}], "agreement": {"margin": 0.05, "all methods": {"on_each_member's_sign": {"agree": 2, "disagree": 2}, "on_each_pair's_order": {"agree": 5, "disagree": 1}}, "HISS against HSE06": {"on_each_member's_sign": {"agree": 4, "disagree": 0}, "on_each_pair's_order": {"agree": 5, "disagree": 1}, "mean_difference": -0.07, "mean_absolute_difference_as_percent_of_the_mean_size": 10.7, "mean_absolute_difference_in_changes_between_members_as_percent_of_their_mean_size": 13.2}, "r²SCAN against HSE06": {"on_each_member's_sign": {"agree": 3, "disagree": 1}, "on_each_pair's_order": {"agree": 5, "disagree": 1}, "mean_difference": -0.235, "mean_absolute_difference_as_percent_of_the_mean_size": 27.8, "mean_absolute_difference_in_changes_between_members_as_percent_of_their_mean_size": 18.6}, "r²SCAN+rVV10 against HSE06": {"on_each_member's_sign": {"agree": 2, "disagree": 2}, "on_each_pair's_order": {"agree": 5, "disagree": 1}, "mean_difference": -0.478, "mean_absolute_difference_as_percent_of_the_mean_size": 56.5, "mean_absolute_difference_in_changes_between_members_as_percent_of_their_mean_size": 30.2}, "RPBE against HSE06": {"on_each_member's_sign": {"agree": 4, "disagree": 0}, "on_each_pair's_order": {"agree": 6, "disagree": 0}, "mean_difference": 0.63, "mean_absolute_difference_as_percent_of_the_mean_size": 74.6, "mean_absolute_difference_in_changes_between_members_as_percent_of_their_mean_size": 39.1}}}]}